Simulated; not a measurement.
{"formula": "ZnSiO3", "space_group": "R-3", "property": "quasiparticle band gap", "method": {"name": "G₀W₀ from r²SCAN with the DFT code's correction for the incomplete basis and the self-energy's off-diagonal terms, without phonons or spin–orbit coupling, but for the values that name the coupling", "program": "The DFT code, with the basis correction and the off-diagonal terms from", "known_error": "In our tests on 8 compounds of Zn, G₀W₀ from r²SCAN with the basis correction and the self-energy's diagonal alone missed 4 measured band gaps by 0.3 eV on average (by 11% in the median) and by 0.6 at worst, and was too wide in 3 and too narrow in 1. It lay from 0.13 eV below to 1.20 eV above the 4 measured optical gaps, which excitons can lower, and differed from them by 18% in the median. Spin–orbit coupling was included in those tests. This record also has the off-diagonal terms, which usually narrow the gaps of Zn's oxides. With them and with spin–orbit coupling, in 3 compounds of Zn, G₀W₀ from r²SCAN missed 3 measured band gaps by 0.2 eV on average (by 9% in the median) and by 0.3 at worst, and was too wide in 2 and too narrow in 1."}, "notes": ["For the gap with spin–orbit coupling, each band edge is moved as the coupling moves it in r²SCAN.", "Excitons absorb light below this gap: by some tens of meV in a covalent semiconductor, by up to several tenths of an eV in an oxide, and by 1 to 4 eV where molecular ions or separate groups, such as NO₂⁻ or VO₄³⁻, hold them.", "Coordinates of k are in the reciprocal axes of the conventional cell."], "values": {"band_gap_eV": 7.0, "gap_type": "indirect", "valence_top_at": "near k = (0.16, 0.04, 0.11)", "conduction_bottom_at": "Γ", "least_direct_gap_eV": 7.17, "least_direct_gap_at": "near k = (0.04, 0.01, 0.04)", "numerical_error_eV": 0.25, "quasiparticle_weight_at_valence_top": 0.81, "quasiparticle_weight_at_conduction_bottom": 0.85, "gap_between_the_same_states_in_r²SCAN_eV": 4.73, "gap_between_the_same_states_with_bare_exchange_eV": 15.3, "band_gap_with_spin_orbit_eV": 7.0, "least_direct_gap_with_spin_orbit_eV": 7.17}, "structure": {"cell": {"a": 4.748, "c": 13.774}, "sites": [["Zn", "6c", 0, 0, 0.132], ["Si", "6c", 0, 0, 0.3397], ["O", "18f", 0.0091, 0.3816, 0.9281]], "relaxed_in": "r²SCAN", "starting_structure": "a calculated one from the Open Quantum Materials Database"}, "ground_state": {"method": "r²SCAN", "program": "dft", "energy_above_hull_meV_per_atom": 115, "band_gap_eV": 4.72, "magnetic_order": "none"}, "notes_on_the_results": {"notes": ["At their nearest, the two edges' k-points lie 0.28 Å⁻¹ apart.", "On 64 k-points, with the screening and the empty bands cut off at 100 eV, G₀W₀'s gap is an unconverged 6.61 eV between the two states that form the edges with the basis correction, but before the bands mix. Extrapolating the mesh, from 32 and 64 points, changes that by −0.02 eV. The DFT code's own correction for the incomplete basis, taken from two further runs on that finer mesh, one without it and one with it and with the program's own choice of bands and screening cutoff, changes it by +0.46 eV. The self-energy's off-diagonal terms, which let the bands mix, are from one more run on that mesh, and change the gap by −0.06 eV. An edge lies between the mesh's points, where the correction is interpolated. The numerical error is about ±0.25 eV, mostly from the basis. The basis's share of that error isn't measured for this crystal, but is taken as 40% of the correction, and at least 0.25 eV. That of the mixing isn't estimated, and is left out.", "Where r²SCAN mixes Zn's filled 3d levels into the valence top, the off-diagonal terms can undo part of that and raise the top, though no second code has checked by how much.", "The weights Z, the gaps between the same states and any remark on the bands' order are for the states before they mix.", "The compact d levels of Zn converge very slowly with the basis in GW, so where they form a band edge, the gap rests on the DFT code's correction for that basis, and may be off by a few tenths of an eV. Its accuracy isn't established for Zn, where the error may be larger.", "Spin–orbit coupling changes r²SCAN's gap by under 0.02 eV.", "The quasiparticle equation is linearised, but for the off-diagonal terms' effect, which is the difference between its roots with and without them. The weights Z are from the runs without the basis correction.", "The DFT code gives the quasiparticle levels and their correction for the basis, and our own scripts extrapolate them in k-points and interpolate them onto a denser mesh of k-points.", "The remaining notes are on the crystal's structure and ground state.", "Another structure of this formula, a measured one (COD 2106565) in space group C2/c, lies 88 meV per atom below the crystal."]}, "run_times": {"this_property": ["G₀W₀@r²SCAN quasiparticle energies with their ground state, 2 runs (10 atoms, 238 bands, 100 eV screening cutoff): 6 s (32 k-points) and 11 s (4×4×4 k-mesh) on 4 vCPUs (AMD EPYC).", "r²SCAN single point with band energies, 2 runs (10 atoms, 100 k-points): 4 s (bands at 10 k-points) and 5 s (bands at 3 k-points) on 4 vCPUs.", "G₀W₀@r²SCAN quasiparticle energies without the basis correction, with their ground state (10 atoms, 4×4×4 k-mesh, 238 bands, 100 eV screening cutoff): 49 s on 4 vCPUs (Intel Xeon).", "G₀W₀@r²SCAN quasiparticle energies with the basis correction, with their ground state (10 atoms, 4×4×4 k-mesh, 171 bands, 101 eV screening cutoff): 65 s on 4 vCPUs (Intel Xeon).", "G₀W₀@r²SCAN quasiparticle energies with the basis correction and off-diagonal terms, with their ground state (10 atoms, 4×4×4 k-mesh, 171 bands, 101 eV screening cutoff): 53 s on 4 vCPUs (Intel Xeon).", "r²SCAN+SOC single point with band energies (10 atoms, 100 k-points, with a search for the band edges over many further k-points): 7 s on 16 vCPUs (AMD EPYC).", "Together these used 15 vCPU-minutes."]}}